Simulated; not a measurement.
{"formula": "Hf5B6", "space_group": "Cmmm", "property": "surface energy and work function", "of": {"face": "(0 2 1)", "terminations": ["Hf, with Hf at 0.37 Å, Hf at 0.74 Å, Hf at 1.12 Å and B at 1.52 Å beneath it as cut", "Hf, with B at 0.39 Å beneath it as cut"]}, "method": {"name": "r²SCAN on a slab", "program": "dft", "known_error": "In our r²SCAN tests, work functions were 0.2 eV too low on average and up to 0.7 (37 faces of 16 crystals), and five elements' mean surface energies within 21% of measurement; compounds' are untested."}, "notes": ["The surface stress is rough: in our test on one face of a metal, it went from 0.8 to 1.9 N/m with the mesh and the thickness.", "The cut breaks 48.0 Hf–B (2.48 to 2.76 Å) and 27.8 Hf–Hf (3.07 to 3.50 Å) bonds per nm², for the two new faces together.", "The slab's two sides differ, so its energy and stress are their means, and any pair of numbers is in the order of the terminations.", "The slab is bare and stoichiometric. A learned potential (PET-OMat) chose its cut and starting positions, from which r²SCAN relaxed it, with its middle held. A reconstruction may have been missed, and no other thickness was tried.", "The values leave out spin–orbit coupling."], "structure": {"cell": {"a": 3.194, "b": 23.787, "c": 3.496}, "sites": [["Hf", "2a", 0, 0, 0], ["Hf", "4i", 0, 0.3874, 0], ["Hf", "4j", 0, 0.1949, 0.5], ["B", "4i", 0, 0.2712, 0], ["B", "4j", 0, 0.0788, 0.5], ["B", "4j", 0, 0.4616, 0.5]], "relaxed_in": "r²SCAN", "starting_structure": "a calculated one, made by putting other elements into a structure from the Materials Project or the Crystallography Open Database and relaxing it with the learned potential PET-OMat", "slab": {"atoms": 44, "thickness_A": 13.4, "surface_cell": {"a": 3.19, "b": 12.5, "gamma": 97.3}}}, "values": {"mean_surface_energy_J_per_m2": 3.31, "work_function_eV": [3.58, 3.82], "mean_tensile_surface_stress_averaged_over_directions_N_per_m": 2.4, "outer_atoms_move_out_from_slab_middle_A": [{"Hf": -0.05}, {"Hf": -0.11}]}, "ground_state": {"method": "r²SCAN", "program": "dft", "energy_above_hull_meV_per_atom": 17, "magnetic_order": "none"}, "notes_on_the_results": {"notes": ["Another cut of this face gives 3.53 J/m²."]}, "run_times": {"this_property": ["The learned potential PET-OMat, first guess at the structure, which DFT may not use (11 atoms): 12 s on 4 vCPUs (AMD EPYC).", "The learned potential PET-OMat, screening and relaxations of candidate slabs, 3 runs (at most 112 atoms): from 38 s (1 face) to 4.6 min (15 faces) on 16 vCPUs, summing to 6.5 min.", "r²SCAN relaxation in a fixed cell (11 atoms, 132 k-points, cell with vacuum, 4 steps): 55 s on 4 vCPUs (Intel Xeon 6975P-C).", "r²SCAN relaxation in a fixed cell, 3 runs (cell with vacuum): from 50 s (33 atoms, 36 k-points, 5 steps) to 4.0 min (88 atoms, 24 k-points, 6 steps) on 16 vCPUs (AMD EPYC), summing to 7.0 min.", "r²SCAN single point, 2 runs (11 atoms): 44 s (272 k-points, cell with vacuum) and 47 s (1,632 k-points) on 4 vCPUs.", "r²SCAN single point, 6 runs: from 20 s (11 atoms, 1,615 k-points) to 3.4 min (88 atoms, 51 k-points, cell with vacuum) on 16 vCPUs (AMD EPYC), summing to 8.2 min.", "Together these used 6.0 vCPU-hours.", "These runs were for 4 cuts of its faces together."]}}